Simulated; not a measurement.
{"formula": "KH2PO4", "space_group": "Fdd2", "property": "band gap", "method": {"name": "HSE06, without phonons or spin–orbit coupling, but for the values that name the coupling", "program": "dft"}, "notes": ["Coordinates of k are in the reciprocal axes of the conventional cell."], "values": {"band_gap_eV": 7.42, "gap_type": "direct", "valence_top_at": "Γ", "conduction_bottom_at": "Γ", "least_direct_gap_eV": 7.42, "band_gap_with_spin_orbit_eV": 7.42}, "measured": ["Measured on KH2PO4 (tetragonal paraelectric, I-42d): band gap 7.6 eV.", "Measured on KH2PO4 (I-42d): band gap 7.0 eV (298 K).", "Measured on KH2PO4 (I-42d): band gap 6.95 eV (298 K)."], "structure": {"cell": {"a": 10.597, "b": 10.522, "c": 6.948}, "sites": [["K", "8a", 0, 0, 0], ["H", "16b", 0.0351, 0.184, 0.6171], ["P", "8a", 0, 0, 0.4805], ["O", "16b", 0.034, 0.3851, 0.1184], ["O", "16b", 0.1161, 0.0343, 0.3652]], "relaxed_in": "r²SCAN", "starting_structure": "a measured one from the Crystallography Open Database"}, "ground_state": {"method": "r²SCAN", "program": "dft", "energy_above_hull_meV_per_atom": 0, "band_gap_eV": 6.27, "magnetic_order": "none"}, "notes_on_the_results": {"notes": ["The valence bands are as high at a point near k = (0, 0.87, 0), to within 0.01 eV.", "Spin–orbit coupling doesn't change the gap in r²SCAN on this structure, and so is taken not to change HSE06's."], "on_the_method": {"known_error": "In our tests on 19 crystals other than halides to which it gave over 6 eV, HSE06 missed the measured gap, mostly an edge of absorption, by 0.65 eV on average, and was usually too narrow."}}, "run_times": {"this_property": ["HSE06 single point with band energies (16 atoms, 3×3×3 k-mesh, bands at 5 k-points): 16 s on 16 vCPUs (AMD EPYC).", "r²SCAN+SOC single point with band energies (16 atoms, 45 k-points, with a search for the band edges over many further k-points): 42 s on 16 vCPUs (AMD EPYC).", "Together these used 15 vCPU-minutes.", "Of these, the runs added for a study of the band edges with spin–orbit coupling (methods run: r²SCAN+SOC) used 11 vCPU-minutes.", "A calculation may also rest on runs that weren't added for it."]}}